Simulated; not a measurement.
{"property": "hyperfine couplings of a paramagnetic defect, as ESR and ENDOR would see them", "host": "α-quartz SiO₂", "formula": "SiO2", "defect": "C on a site of O next to Ge on a site of Si", "symbol": "C_O–Ge_Si", "charge": 0, "spin_S": "1", "method": "Every coupling is calculated by DFT, and not measured, in the plane-wave PAW program VASP 6.6.1 (a patched build), with the tensors as in Szász, Hornos, Marsman and Gali (Phys. Rev. B 88, 075202). Each is under its method's name: the screened hybrid HSE06; DD-PBE0, an unscreened hybrid with a share of 1/ε∞ = 0.417 of exact exchange (with ε∞ from r²SCAN in our DFT code); the meta-GGA r²SCAN; or the GGA PBEsol. With less exact exchange a trapped carrier tends to spread further. The cell has 144 sites, on r²SCAN's lattice from our DFT code, with the Γ point alone, a cutoff of 400 eV and the PAW files C, Ge_d_GW, O and Si_GW. The starting structure and the spin came from an earlier search over sites, shapes and spins, in r²SCAN and HSE06 in our DFT code. HSE06 relaxed it at that spin, aiming at forces under 0.05 eV/Å. Each method was then made self-consistent at that one structure and spin, from HSE06's orbitals. The contact term includes VASP's perturbative term for the core's polarisation at C and O, which VASP finds with a GGA's potential in every method. It leaves out the frozen core's polarisation at Ge and Si. The calculation is scalar-relativistic, with no spin–orbit coupling, and so has no g shift and no orbital term. It has no vibrations either. Nuclear spins, moments and abundances are from EasySpin's table, after Stone (IAEA INDC(NDS)-0658 and 0650).", "lab_check": "For nuclei other than transition-metal guests' own, the method passed its check against 73 measured couplings of 45 centres: HSE06's median error in a coupling's size was 7%, with 65 within 30%. DD-PBE0's was 7%, r²SCAN's 10% and PBEsol's 19%. HSE06's median error in 16 measured quadrupole couplings' sizes was 8%, and 58 of 71 centres had the point group of their source's model. Signs weren't checked, and many of the measured values were read from abstracts or from others' tables. Another 8 measured centres have no finished calculation.", "known_error": "In tests in HSE06 on a few centres, the largest coupling of the atom with the most spin changed by up to 7% in a cell twice as large (5 centres, in SiC, AlN, Si₃N₄ and HfO₂), by up to 3% with a higher cutoff and finer grids (9 centres), and by under 1% when relaxed further (10). In the first two of those tests, weaker couplings changed by up to 11% and 6%. All of those were at the Γ point. For five more centres in smaller cells of InGaZnO₄, In₂O₃ and ZnO, three of them at a mean-value point, the higher cutoff and finer grids changed none by over 4%. In narrower gaps the spin reaches further, and the errors are larger: for Se⁺ in Si, in PBEsol, 512 sites on a mesh changed the nearest Si's coupling by about 20%, and a weaker one by over a factor of two. Each PAW file was tested on a few small radicals or free ions, against all-electron X2C in PySCF in the same functional, with the coupling's operator by our own code. Each isotope below has VASP's error in a for the worst test with s-like spin, and for the worst with pure p or d spin, whose a comes from polarisation alone, where there was such a test. Those errors are percentages of the all-electron HSE06 value, and a positive one lies on the side away from zero. With p or d spin, much of r²SCAN's and PBEsol's difference from HSE06 in a is this error in the core's treatment, so b and the atoms' spins compare the functionals more fairly. The field gradients weren't tested in that way. Quadrupole couplings of B, Zn, Ga, Ge and In may be somewhat off. Searching 61 defects again, with three times the random moves, found a lower state at 7 of their 183 stable charges (4%).", "definitions": "Couplings are for H = S·A·I, with the state's whole spin S, and include the sign of the isotope's magnetic moment. The isotropic part a is the contact term. The axial part b is half of the dipolar principal value of largest size, so an axial tensor has a + 2b along its axis and a − b across it. At g = 2, 28.0 MHz splits a line by 1 mT. Vzz is the electric field gradient's principal value of largest size, and η is |Vxx − Vyy|/|Vzz|. In the methods other than HSE06, b and Vzz are from the principal values whose axes lie nearest to HSE06's. An atom's spin is the net spin, in electrons, of all the space that is nearer to it than to any other atom, so a vacancy's is shared among its neighbours. The parts by angular momentum are those within its PAW sphere, which misses much of a diffuse orbital and can take in some of a neighbour's. Places are in Å from the defect's middle. They and the axes are in the Cartesian frame of the primitive cell below. A small v is a vacancy.", "structure_in_HSE06": {"in_words": "One Ge lies on a 4-fold site of Si, with 3 O at 1.73 to 1.74 Å and 1 C at 1.85 Å. One C lies on a 2-fold site of O, with 1 Si at 1.79 Å and 1 Ge at 1.85 Å. Those two atoms are 1.85 Å apart.", "atoms_as_element_x_y_z_spin": ["Ge -0.01 0.65 0.66 0.04", "C 0.01 -0.65 -0.66 1.72", "O -0.59 2.17 0.06 0.01", "O 1.59 0.92 1.28 0.03", "O -0.96 0.08 2.00 0.02", "Si 1.10 -1.91 -1.33 0.04"]}, "spin_on_all_atoms_by_element": {"HSE06": {"C": 1.73, "Ge": 0.04, "O": 0.19, "Si": 0.05}, "DD-PBE0": {"C": 1.75, "Ge": 0.03, "O": 0.17, "Si": 0.04}, "r²SCAN": {"C": 1.73, "Ge": 0.03, "O": 0.21, "Si": 0.04}, "PBEsol": {"C": 1.66, "Ge": 0.04, "O": 0.24, "Si": 0.06}}, "isotopes": {"¹³C": {"I": "1/2", "γ/2π_MHz/T": 10.708, "natural_abundance_percent": 1.07, "tests_on_radicals": {"with s-like spin": {"all_electron_a_in_HSE06_MHz": 288, "VASP's_error_percent": {"HSE06": 1, "r²SCAN": 9, "PBEsol": 5}}, "with pure p spin": {"all_electron_a_in_HSE06_MHz": 83.2, "VASP's_error_percent": {"HSE06": 5, "r²SCAN": 40, "PBEsol": 19}}, "VASP's_error_in_b_in_HSE06_percent": 3}}, "⁷³Ge": {"I": "9/2", "γ/2π_MHz/T": -1.49, "Q_barn": -0.19, "natural_abundance_percent": 7.73, "tests_on_radicals": {"with s-like spin": {"all_electron_a_in_HSE06_MHz": -209, "VASP's_error_percent": {"HSE06": -3, "r²SCAN": -4, "PBEsol": 0}}, "with pure p spin": {"all_electron_a_in_HSE06_MHz": -60.2, "VASP's_error_percent": {"HSE06": -12, "r²SCAN": -18, "PBEsol": 1}}, "VASP's_error_in_b_in_HSE06_percent": -1}}, "²⁹Si": {"I": "1/2", "γ/2π_MHz/T": -8.465, "natural_abundance_percent": 4.6832, "tests_on_radicals": {"with s-like spin": {"all_electron_a_in_HSE06_MHz": -416, "VASP's_error_percent": {"HSE06": 1, "r²SCAN": -5, "PBEsol": 2}}, "with pure p spin": {"all_electron_a_in_HSE06_MHz": -145, "VASP's_error_percent": {"HSE06": 3, "r²SCAN": -15, "PBEsol": 8}}, "VASP's_error_in_b_in_HSE06_percent": -1}}, "¹⁷O": {"I": "5/2", "γ/2π_MHz/T": -5.774, "Q_barn": -0.0256, "natural_abundance_percent": 0.038, "tests_on_radicals": {"with s-like spin": {"all_electron_a_in_HSE06_MHz": -275, "VASP's_error_percent": {"HSE06": 3, "r²SCAN": 15, "PBEsol": 6}}, "with pure p spin": {"all_electron_a_in_HSE06_MHz": -58.8, "VASP's_error_percent": {"HSE06": 5, "r²SCAN": 69, "PBEsol": 19}}, "VASP's_error_in_b_in_HSE06_percent": 2}}}, "about_the_shells": "No symmetry was imposed on the runs. The approximate point group has those of the crystal's operations that keep the nearby atoms within 0.07 Å (0.2 Å in a flexible network, if its bonds match), and the main spins and their couplings within 15%, in HSE06 or on a mesh if one was run. Spins and tensors are averaged over it, since the supercell and its k-point often have less symmetry than the defect. Where they split like nuclei by more than that, the group found is too low. A shell is the nuclei of one element that lie about as far from the defect's middle and whose principal values match within about 5% of the largest, by symmetry or by chance. Its values are their mean, and its place, neighbours and axis are those of one of them. Only the defect's own atoms, those with the most spin and the most strongly coupled are given, and none that lies nearly as close to the defect's image in the next cell. The values are for one frozen structure, whose spin can be gathered on fewer atoms than ESR finds. A real centre that hops or tunnels between like distortions shows their average, and one on another of the host's sites may differ.", "approximate_point_group": "C1", "shells": [{"nucleus": "¹³C", "count": 1, "role": "the defect's own and the one with the most spin in HSE06", "place_Å": "0.01 -0.65 -0.66", "neighbours": "1 Si at 1.79 Å and 1 Ge at 1.85 Å", "spin_on_each_atom": {"HSE06": 1.725, "DD-PBE0": 1.75, "r²SCAN": 1.725, "PBEsol": 1.663}, "spin_in_its_sphere_in_HSE06": {"s": 0.067, "p": 0.816}, "isotropic_a_MHz": {"HSE06": 135, "DD-PBE0": 146, "r²SCAN": 202, "PBEsol": 123}, "core's_part_of_a_in_HSE06_MHz": -83.0, "axial_b_MHz": {"HSE06": -37.1, "DD-PBE0": -37.1, "r²SCAN": -37.4, "PBEsol": -35.5}, "principal_values_in_HSE06_MHz": [176, 169, 61.1], "axis_of_b_in_HSE06": "-0.31 0.75 0.59"}, {"nucleus": "⁷³Ge", "count": 1, "role": "the defect's own", "place_Å": "-0.01 0.65 0.66", "from_the_nearest_atom_with_the_most_spin_Å": 1.85, "neighbours": "3 O at 1.73 to 1.74 Å and 1 C at 1.85 Å", "spin_on_each_atom": {"HSE06": 0.037, "DD-PBE0": 0.034, "r²SCAN": 0.028, "PBEsol": 0.04}, "spin_in_its_sphere_in_HSE06": {"s": -0.008, "p": -0.005, "d": 0.022}, "isotropic_a_MHz": {"HSE06": 14.3, "DD-PBE0": 16.7, "r²SCAN": 16.5, "PBEsol": 12.6}, "axial_b_MHz": {"HSE06": 0.95, "DD-PBE0": 1.03, "r²SCAN": 1.03, "PBEsol": 0.83}, "principal_values_in_HSE06_MHz": [16.2, 13.7, 13.0], "axis_of_b_in_HSE06": "0.53 0.40 0.75", "quadrupole_coupling_eQVzz/h_MHz": {"HSE06": 38.6, "DD-PBE0": 40.3, "r²SCAN": 38.9, "PBEsol": 36.4}, "η_in_HSE06": 0.23}, {"nucleus": "²⁹Si", "count": 1, "place_Å": "1.10 -1.91 -1.33", "from_the_nearest_atom_with_the_most_spin_Å": 1.79, "neighbours": "3 O at 1.60 to 1.62 Å and 1 C at 1.79 Å", "spin_on_each_atom": {"HSE06": 0.043, "DD-PBE0": 0.041, "r²SCAN": 0.034, "PBEsol": 0.047}, "spin_in_its_sphere_in_HSE06": {"s": -0.005, "p": -0.002, "d": 0.017}, "isotropic_a_MHz": {"HSE06": 23.7, "DD-PBE0": 27.6, "r²SCAN": 28.7, "PBEsol": 18.9}, "axial_b_MHz": {"HSE06": -1.75, "DD-PBE0": -1.74, "r²SCAN": -1.7, "PBEsol": -1.69}, "principal_values_in_HSE06_MHz": [27.1, 23.8, 20.2]}, {"nucleus": "¹⁷O", "count": 1, "place_Å": "2.03 -2.44 -0.12", "from_the_nearest_atom_with_the_most_spin_Å": 2.75, "neighbours": "2 Si at 1.61 to 1.62 Å", "spin_on_each_atom": {"HSE06": 0.033, "DD-PBE0": 0.03, "r²SCAN": 0.035, "PBEsol": 0.04}, "spin_in_its_sphere_in_HSE06": {"s": 0.003, "p": 0.022}, "isotropic_a_MHz": {"HSE06": -12.2, "DD-PBE0": -12.2, "r²SCAN": -13.3, "PBEsol": -12.1}, "core's_part_of_a_in_HSE06_MHz": 1.75, "axial_b_MHz": {"HSE06": -2.19, "DD-PBE0": -2.03, "r²SCAN": -2.46, "PBEsol": -2.55}, "principal_values_in_HSE06_MHz": [-16.6, -10.4, -9.59], "axis_of_b_in_HSE06": "0.75 -0.64 -0.20", "quadrupole_coupling_eQVzz/h_MHz": {"HSE06": -5.12, "DD-PBE0": -5.23, "r²SCAN": -4.85, "PBEsol": -4.81}, "η_in_HSE06": 0.21}, {"nucleus": "¹⁷O", "count": 1, "place_Å": "1.59 0.92 1.28", "from_the_nearest_atom_with_the_most_spin_Å": 2.96, "neighbours": "1 Si at 1.61 Å and 1 Ge at 1.74 Å", "spin_on_each_atom": {"HSE06": 0.032, "DD-PBE0": 0.029, "r²SCAN": 0.035, "PBEsol": 0.04}, "spin_in_its_sphere_in_HSE06": {"s": 0.002, "p": 0.025}, "isotropic_a_MHz": {"HSE06": -8.07, "DD-PBE0": -8.31, "r²SCAN": -8.83, "PBEsol": -7.58}, "core's_part_of_a_in_HSE06_MHz": 2.06, "axial_b_MHz": {"HSE06": -2.63, "DD-PBE0": -2.42, "r²SCAN": -2.89, "PBEsol": -3.07}, "principal_values_in_HSE06_MHz": [-13.3, -5.76, -5.13], "axis_of_b_in_HSE06": "0.43 0.66 0.62", "quadrupole_coupling_eQVzz/h_MHz": {"HSE06": -6.42, "DD-PBE0": -6.48, "r²SCAN": -6.15, "PBEsol": -6.17}, "η_in_HSE06": 0.37}, {"nucleus": "¹⁷O", "count": 1, "place_Å": "-0.96 0.08 2.00", "from_the_nearest_atom_with_the_most_spin_Å": 2.93, "neighbours": "1 Si at 1.60 Å and 1 Ge at 1.74 Å", "spin_on_each_atom": {"HSE06": 0.016, "DD-PBE0": 0.014, "r²SCAN": 0.017, "PBEsol": 0.021}, "spin_in_its_sphere_in_HSE06": {"s": 0.001, "p": 0.011}, "isotropic_a_MHz": {"HSE06": -4.98, "DD-PBE0": -4.81, "r²SCAN": -5.2, "PBEsol": -5.04}, "core's_part_of_a_in_HSE06_MHz": 0.85, "axial_b_MHz": {"HSE06": -1.33, "DD-PBE0": -1.2, "r²SCAN": -1.47, "PBEsol": -1.58}, "principal_values_in_HSE06_MHz": [-7.63, -3.88, -3.42], "axis_of_b_in_HSE06": "-0.26 0.48 0.84", "quadrupole_coupling_eQVzz/h_MHz": {"HSE06": -6.16, "DD-PBE0": -6.22, "r²SCAN": -5.9, "PBEsol": -5.92}, "η_in_HSE06": 0.43}, {"nucleus": "¹⁷O", "count": 1, "place_Å": "2.02 -1.26 -2.48", "from_the_nearest_atom_with_the_most_spin_Å": 2.78, "neighbours": "2 Si at 1.61 to 1.62 Å", "spin_on_each_atom": {"HSE06": 0.03, "DD-PBE0": 0.027, "r²SCAN": 0.033, "PBEsol": 0.038}, "spin_in_its_sphere_in_HSE06": {"s": 0.001, "p": 0.024}, "isotropic_a_MHz": {"HSE06": -2.04, "DD-PBE0": -2.49, "r²SCAN": -2.39, "PBEsol": -1.23}, "core's_part_of_a_in_HSE06_MHz": 2.09, "axial_b_MHz": {"HSE06": -2.35, "DD-PBE0": -2.17, "r²SCAN": -2.61, "PBEsol": -2.7}, "principal_values_in_HSE06_MHz": [-6.74, 0.81, -0.21], "axis_of_b_in_HSE06": "0.64 -0.50 -0.58", "quadrupole_coupling_eQVzz/h_MHz": {"HSE06": -5.18, "DD-PBE0": -5.29, "r²SCAN": -4.92, "PBEsol": -4.86}, "η_in_HSE06": 0.27}, {"nucleus": "¹⁷O", "count": 1, "place_Å": "-0.99 0.01 -3.65", "from_the_nearest_atom_with_the_most_spin_Å": 3.22, "neighbours": "2 Si at 1.61 Å", "spin_on_each_atom": {"HSE06": 0.014, "DD-PBE0": 0.013, "r²SCAN": 0.015, "PBEsol": 0.017}, "spin_in_its_sphere_in_HSE06": {"s": 0.001, "p": 0.007}, "isotropic_a_MHz": {"HSE06": -3.31, "DD-PBE0": -3.27, "r²SCAN": -3.91, "PBEsol": -3.38}, "core's_part_of_a_in_HSE06_MHz": 0.52, "axial_b_MHz": {"HSE06": -0.95, "DD-PBE0": -0.89, "r²SCAN": -1.08, "PBEsol": -1.04}, "principal_values_in_HSE06_MHz": [-5.2, -2.38, -2.34], "axis_of_b_in_HSE06": "0.40 -0.19 0.90", "quadrupole_coupling_eQVzz/h_MHz": {"HSE06": -5.46, "DD-PBE0": -5.55, "r²SCAN": -5.21, "PBEsol": -5.17}, "η_in_HSE06": 0.2}], "zero_field_splitting": {"about": "It's for H = D(Sz² − S(S+1)/3) + E(Sx² − Sy²), and has only the electrons' magnetic dipole interaction, in one spin-polarised determinant. That leaves out spin–orbit coupling, which matters beside heavier atoms, or where two spins share one atom or a diatomic. It isn't corrected for spin contamination, which can change it by tens of per cent. A D or an E under about 150 MHz can be wholly the supercell's, and where E is near D/3, D's sign means little. Unless symmetry makes it zero, a small E beside a large D is rough, and is given only as a bound. It missed its check against 8 measured centres in diamond, SiC and h-BN: HSE06's median error in D's size was 42%, with 6 too large, and PBEsol's was 23%.", "D_MHz": {"HSE06": 24155, "DD-PBE0": 24833, "r²SCAN": 25341, "PBEsol": 21899}, "axis_in_HSE06": "-0.31 0.75 0.59"}, "agreement_between_methods": {"about": "Each is against HSE06. The overlap is 1 − Σ|s − s′|/Σ(|s| + |s′|) over all atoms, and is 1 where their spins are the same. The counts and the mean are over the shells above that have a principal value of 5 MHz or more in HSE06, and the mean is of the changes' sizes, in the principal value whose axis lies nearest to that of HSE06's largest.", "DD-PBE0": {"overlap_of_the_atoms'_spins": 0.99, "shells_with_the_same_sign_of_a": "8 of 8", "same_strongest_shell": true, "mean_change_in_the_largest_principal_value_percent": 6}, "r²SCAN": {"overlap_of_the_atoms'_spins": 0.99, "shells_with_the_same_sign_of_a": "8 of 8", "same_strongest_shell": true, "mean_change_in_the_largest_principal_value_percent": 16}, "PBEsol": {"overlap_of_the_atoms'_spins": 0.97, "shells_with_the_same_sign_of_a": "8 of 8", "same_strongest_shell": true, "mean_change_in_the_largest_principal_value_percent": 7}}, "host_crystal": {"space_group": "P3_221", "primitive_cell_Å": ["4.9192 0.0000 0.0000", "-2.4596 4.2602 0.0000", "0.0000 0.0000 5.4160"], "supercell_matrix": [[-2, 1, 0], [-2, -3, 0], [2, 1, 2]], "nearest_image_Å": 13}, "run_times": ["a rough start in PBEsol or PBEsol+U, an HSE06 relaxation, and the couplings in HSE06 and then in the three other methods, in VASP (144 atoms): 3,841 s on 16 vCPUs (AMD EPYC)."]}